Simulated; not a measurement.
{"material": "amorphous SiO₂/largely crystalline HfO₂ with an oxide layer of 50% Be and 50% V, at 10.9×10¹⁴ cations/cm²", "family": "thinner and thicker dipole layers between amorphous silica and largely crystalline hafnia", "design": {"dopant": "V", "codopant": "Be", "share": 50, "cations": 12}, "added_cations_1e14_per_cm2": {"Be": 5.44, "V": 5.44}, "method": "Learned potentials made this structure. NEP89 quenched the two films, and PET-MAD relaxed them, and then, with every mass set to 25 u, melted the middle of the stack at 5000 K, held it at 3200 K for 4.5 ps, cooled it to 1400 K in 9 ps and then to 100 K, and relaxed it. r²SCAN at 500 eV (PAW, Γ point, dipole correction) then relaxed it for up to 12 steps, towards 0.12 eV/Å. Atoms tagged 0 stayed where the potentials put them, and those tagged 2 moved as one body. The undoped stacks' and crystalline oxides' values were calculated beforehand in the DFT code, with the same PAW files. A threshold shift is the vacuum step of a blank, which is the same stack with a layer of HfO₂, less this stack's. The blank's layer has as many cations as this one. What HSE06 adds to the blank is taken from a blank with eight. No cell was tested for whether bonds still join the silica to the hafnia.", "check_against_measurements": "At this dose the method failed its check. With La, Al and Y, mean shifts from the blank were 0.37 V off, where predicting no shift gives 0.29, though the three came out in the measured order. From the stack with no layer, which wasn't the check's zero, they were 0.20 V off. The measured values were interpolated or scaled from other doses, and the other elements and quantities are unchecked at this one. No measured shift was compared for Be. No measured shift was compared for V.", "limits": "There is no silicon channel, gate metal or fixed charge, and the layer was put at the interface by hand. The potentials have no explicit long-range electrostatics. PET-MAD's energies favour large dipoles more than r²SCAN's do, so it probably exaggerates differences between layers. The slab's free faces can set its gap. The melt's height is fixed by an assumed volume for each oxide, which the added thickness mostly repeats.", "note": "This is one small glass. Its step scatters from glass to glass by 0.6 to 1.2 V, depending on the layer, so only the mean of many is a prediction. A state's shares are as the DFT code divides it among the atoms, and another division would give other shares.", "zero_of_the_shifts": "The blank only adds HfO₂ to HfO₂, which should shift nothing, yet its vacuum step lies 0.41 ± 0.05 V from that of the stack with no layer, for an unknown cause. So the zero of these shifts is unsure by about that much, and those from the blank were mostly more negative than the measured ones. This layer's mean shift is negative from the blank and positive from the stack with no layer, so the calculation doesn't show which way it moves a threshold.", "threshold_shift_of_all_cells_V": {"mean": -0.042, "standard_error": 0.078, "cells": 124, "mean_from_the_stack_with_no_layer": 0.357}, "r2SCAN": {"vacuum_step_hafnia_less_silica_eV": -1.655, "slab_gap_eV": 1.012, "highest_filled_state_shares": {"Si": 0.01, "O": 0.91, "Hf": 0.0, "Be": 0.07, "V": 0.0}, "lowest_empty_state_shares": {"Si": 0.0, "O": 0.24, "Hf": 0.0, "Be": 0.0, "V": 0.75}, "threshold_shift_V": 0.226, "largest_force_left_eV_per_angstrom": 0.104, "dopants": {"Be": {"effective_coordination_number": 2.79, "oxygen_bond_angstrom": 1.542, "share_of_its_oxygens_on_Si": 0.35, "share_of_its_oxygens_on_Hf": 0.47}, "V": {"effective_coordination_number": 3.68, "oxygen_bond_angstrom": 1.717, "share_of_its_oxygens_on_Si": 0.19, "share_of_its_oxygens_on_Hf": 0.43}}, "Si_O_Si_bridges": 42, "oxygens_on_one_Si": 12, "O_O_bonds": 0}, "structure_from_the_learned_potentials": {"cell_angstrom": [10.5, 10.5, 30.0], "elements": "Si Si O O O Si O Si Si O O Si O O Si O O O O O O Si O O Si Si Si Si O O O Si O O O O Si O Si O O O O O Si O O O Si O O Si O Si O O Si O O O Si O Si O O O O O Si O Si O O O O Hf O Hf O Hf O O Hf O Hf Hf O O Hf O O O Hf O Hf O Hf O O O Hf O Hf O Hf Hf O Hf O O O O O O O O O O O O Hf O O O O Hf Hf O O Hf O O O Hf Hf Hf O Hf O O Hf O O O Be V O O O V O O O O V Be O O Be O O O O V Be Be O O O O V O O V O Be O", "tags": "011011000100011110110110101111011001110111111100100100111010000011000100212111112222122221121212211111221112212111212121221212121222212221112211111111111111111111111111111111111", "positions_angstrom": [[5.265, 9.789, 6.281], [7.549, 5.752, 9.322], [1.232, 5.819, 13.344], [4.364, 3.748, 6.686], [8.546, 5.111, 10.4], [7.203, 1.187, 17.474], [2.082, 4.79, 7.337], [4.171, 7.804, 8.295], [0.012, 1.104, 7.008], [3.677, 9.635, 11.959], [4.382, 6.175, 8.014], [0.307, 8.926, 6.017], [2.952, 1.602, 7.491], [10.061, 1.748, 12.379], [9.269, 8.627, 11.33], [9.182, 10.242, 11.113], [7.228, 4.658, 19.324], [5.263, 8.869, 7.659], [9.067, 2.46, 10.196], [2.164, 1.16, 12.665], [6.665, 4.502, 8.807], [3.964, 8.132, 11.461], [1.809, 2.954, 9.267], [0.81, 10.486, 6.12], [0.708, 1.146, 13.318], [8.231, 9.89, 6.254], [1.364, 7.394, 12.851], [6.756, 6.948, 11.902], [6.118, 3.053, 13.68], [4.68, 1.464, 12.01], [0.596, 0.721, 8.506], [5.73, 2.788, 15.324], [0.45, 2.106, 14.648], [3.448, 6.298, 5.645], [4.139, 8.991, 5.355], [7.949, 8.074, 12.089], [3.323, 0.661, 11.668], [7.398, 1.39, 12.025], [2.056, 1.378, 8.824], [2.615, 7.329, 11.849], [9.407, 8.092, 9.823], [2.645, 3.944, 11.932], [6.655, 6.715, 10.275], [6.92, 9.025, 15.961], [9.706, 4.013, 10.272], [6.122, 3.399, 11.056], [1.498, 8.148, 5.226], [10.365, 4.466, 8.813], [8.894, 1.322, 11.365], [6.758, 9.815, 5.595], [2.825, 8.132, 7.436], [5.509, 3.683, 9.572], [8.307, 6.558, 8.106], [2.994, 7.885, 5.829], [4.066, 8.095, 9.854], [2.826, 0.755, 10.102], [6.048, 2.269, 12.177], [8.932, 0.849, 6.645], [0.068, 8.041, 12.146], [9.318, 9.075, 5.327], [3.603, 5.219, 6.906], [0.397, 2.699, 6.898], [4.455, 2.186, 7.293], [5.073, 0.924, 6.456], [4.072, 4.322, 9.7], [0.11, 4.255, 11.52], [5.297, 2.321, 8.692], [10.45, 8.149, 7.435], [1.056, 3.74, 8.006], [5.292, 7.609, 12.204], [9.045, 8.014, 8.264], [8.076, 9.159, 7.687], [2.062, 5.703, 24.715], [3.038, 5.482, 16.824], [9.057, 5.703, 24.711], [0.256, 0.872, 17.407], [3.912, 4.547, 19.251], [8.987, 3.363, 19.435], [7.006, 5.688, 12.866], [5.644, 3.353, 19.612], [9.05, 2.894, 24.771], [2.056, 0.453, 24.721], [0.308, 1.745, 24.349], [0.312, 0.491, 22.765], [7.396, 6.029, 20.73], [9.064, 9.582, 23.251], [9.062, 0.454, 24.722], [0.307, 3.217, 22.962], [3.809, 6.993, 24.347], [2.134, 4.601, 21.123], [2.127, 1.802, 20.685], [5.559, 8.143, 24.774], [8.659, 8.943, 19.11], [5.555, 0.452, 24.707], [0.297, 0.519, 20.67], [7.317, 0.486, 22.764], [2.06, 4.33, 23.243], [8.926, 7.206, 20.225], [0.463, 4.176, 19.35], [8.682, 0.821, 14.663], [2.139, 8.486, 19.311], [5.233, 9.635, 21.019], [9.054, 4.328, 23.245], [7.295, 5.739, 22.765], [0.462, 5.779, 20.623], [3.885, 6.06, 20.66], [10.34, 1.771, 19.151], [5.552, 4.333, 23.247], [2.062, 2.895, 24.772], [8.474, 0.206, 17.79], [2.059, 8.145, 24.773], [4.174, 2.053, 18.932], [1.973, 9.761, 21.053], [5.726, 7.074, 20.852], [7.314, 8.463, 22.962], [9.128, 4.7, 21.102], [5.554, 5.701, 24.725], [8.577, 2.078, 20.909], [3.797, 0.484, 22.76], [4.432, 1.941, 15.65], [5.56, 9.574, 23.244], [5.552, 2.893, 24.772], [3.267, 10.18, 18.888], [3.81, 8.46, 22.954], [5.774, 1.832, 20.944], [3.804, 1.744, 24.341], [3.754, 0.809, 17.191], [3.806, 3.207, 22.946], [5.531, 4.589, 21.208], [7.308, 6.992, 24.349], [0.312, 8.463, 22.952], [0.314, 5.74, 22.76], [7.302, 3.213, 22.952], [2.267, 3.226, 19.331], [0.312, 6.997, 24.343], [2.061, 9.581, 23.245], [3.813, 5.736, 22.763], [3.965, 0.623, 20.593], [0.74, 6.789, 18.794], [6.642, 8.636, 18.844], [7.305, 1.747, 24.343], [9.064, 8.143, 24.774], [2.046, 7.098, 20.853], [4.32, 9.435, 16.417], [9.677, 10.166, 14.766], [1.992, 5.507, 15.076], [0.524, 6.062, 15.974], [1.952, 2.013, 17.672], [7.238, 2.396, 18.555], [4.518, 5.751, 16.077], [0.339, 10.15, 13.791], [0.341, 9.795, 18.888], [2.028, 0.176, 16.063], [9.104, 7.736, 17.499], [1.412, 9.113, 15.703], [7.324, 4.419, 13.547], [5.827, 0.354, 17.652], [3.983, 7.694, 19.341], [1.351, 4.54, 12.276], [8.516, 3.738, 14.303], [9.172, 9.805, 20.96], [5.588, 4.309, 15.909], [1.885, 8.314, 17.064], [10.13, 6.387, 17.461], [5.411, 8.391, 20.01], [7.256, 1.554, 21.499], [2.042, 3.956, 14.996], [1.774, 8.064, 14.303], [7.019, 2.054, 16.038], [5.382, 7.005, 16.812], [5.798, 8.848, 17.056], [9.231, 5.071, 17.795], [3.773, 6.085, 14.586], [9.232, 2.38, 15.059], [10.252, 9.611, 16.107], [2.932, 3.883, 10.526], [9.547, 2.438, 16.755]]}, "structure_after_r2SCAN": {"cell_angstrom": [10.5, 10.5, 30.0], "elements": "Si Si O O O Si O Si Si O O Si O O Si O O O O O O Si O O Si Si Si Si O O O Si O O O O Si O Si O O O O O Si O O O Si O O Si O Si O O Si O O O Si O Si O O O O O Si O Si O O O O Hf O Hf O Hf O O Hf O Hf Hf O O Hf O O O Hf O Hf O Hf O O O Hf O Hf O Hf Hf O Hf O O O O O O O O O O O O Hf O O O O Hf Hf O O Hf O O O Hf Hf Hf O Hf O O Hf O O O Be V O O O V O O O O V Be O O Be O O O O V Be Be O O O O V O O V O Be O", "tags": "011011000100011110110110101111011001110111111100100100111010000011000100212111112222122221121212211111221112212111212121221212121222212221112211111111111111111111111111111111111", "positions_angstrom": [[5.265, 9.789, 6.281], [7.525, 5.769, 9.311], [1.136, 5.917, 13.297], [4.364, 3.748, 6.686], [8.533, 5.167, 10.4], [7.008, 1.363, 17.401], [2.082, 4.79, 7.337], [4.171, 7.804, 8.295], [0.012, 1.104, 7.008], [3.648, 9.679, 11.98], [4.382, 6.175, 8.014], [0.307, 8.926, 6.017], [2.952, 1.602, 7.491], [10.083, 1.729, 12.232], [9.156, 8.685, 11.296], [9.027, 10.284, 11.028], [7.017, 4.855, 19.232], [5.263, 8.869, 7.659], [8.994, 2.516, 10.142], [2.154, 1.206, 12.696], [6.665, 4.502, 8.807], [3.868, 8.182, 11.438], [1.798, 2.952, 9.266], [0.81, 10.486, 6.12], [0.666, 1.212, 13.274], [8.231, 9.89, 6.254], [1.251, 7.494, 12.823], [6.65, 7.003, 11.847], [6.024, 3.165, 13.634], [4.659, 1.502, 12.004], [0.596, 0.721, 8.506], [5.592, 2.947, 15.261], [0.351, 2.232, 14.541], [3.448, 6.298, 5.645], [4.139, 8.991, 5.355], [7.819, 8.146, 12.027], [3.3, 0.702, 11.683], [7.376, 1.496, 12.037], [2.056, 1.378, 8.824], [2.471, 7.447, 11.784], [9.389, 8.101, 9.823], [2.619, 4.05, 11.919], [6.59, 6.736, 10.225], [6.757, 9.288, 15.856], [9.674, 4.047, 10.258], [6.07, 3.461, 11.043], [1.498, 8.148, 5.226], [10.365, 4.466, 8.813], [8.833, 1.371, 11.299], [6.758, 9.815, 5.595], [2.825, 8.132, 7.436], [5.484, 3.701, 9.546], [8.307, 6.558, 8.106], [2.994, 7.885, 5.829], [4.011, 8.142, 9.838], [2.811, 0.776, 10.118], [6.004, 2.338, 12.161], [8.932, 0.849, 6.645], [-0.07, 8.145, 12.178], [9.318, 9.075, 5.327], [3.603, 5.219, 6.906], [0.397, 2.699, 6.898], [4.455, 2.186, 7.293], [5.073, 0.924, 6.456], [4.037, 4.317, 9.647], [0.073, 4.252, 11.519], [5.297, 2.321, 8.692], [10.45, 8.149, 7.435], [1.056, 3.74, 8.006], [5.179, 7.62, 12.167], [9.045, 8.014, 8.264], [8.076, 9.159, 7.687], [1.846, 5.921, 24.619], [2.933, 5.714, 16.722], [8.842, 5.921, 24.616], [0.079, 1.044, 17.328], [3.704, 4.748, 19.153], [8.779, 3.554, 19.344], [6.904, 5.77, 12.827], [5.439, 3.551, 19.519], [8.835, 3.111, 24.675], [1.841, 0.67, 24.625], [0.093, 1.962, 24.253], [0.097, 0.709, 22.669], [7.184, 6.228, 20.633], [8.848, 9.8, 23.156], [8.847, 0.672, 24.627], [0.092, 3.435, 22.867], [3.594, 7.211, 24.251], [1.928, 4.8, 21.026], [1.923, 2.0, 20.595], [5.343, 8.36, 24.678], [8.46, 9.13, 19.013], [5.339, 0.67, 24.612], [0.097, 0.704, 20.575], [7.102, 0.703, 22.669], [1.845, 4.548, 23.148], [8.715, 7.406, 20.137], [0.256, 4.361, 19.262], [8.591, 0.975, 14.57], [1.936, 8.675, 19.221], [5.02, 9.832, 20.913], [8.839, 4.546, 23.149], [7.08, 5.957, 22.669], [0.251, 5.968, 20.524], [3.68, 6.26, 20.562], [10.131, 1.948, 19.064], [5.337, 4.55, 23.152], [1.846, 3.113, 24.676], [8.286, 0.398, 17.717], [1.844, 8.363, 24.677], [3.967, 2.25, 18.847], [1.768, 9.958, 20.966], [5.522, 7.28, 20.755], [7.098, 8.681, 22.866], [8.918, 4.91, 21.007], [5.339, 5.918, 24.63], [8.35, 2.294, 20.817], [3.582, 0.701, 22.664], [4.271, 2.138, 15.592], [5.344, 9.792, 23.148], [5.336, 3.111, 24.676], [3.055, 10.376, 18.8], [3.595, 8.677, 22.858], [5.564, 2.035, 20.857], [3.589, 1.961, 24.245], [3.558, 0.996, 17.105], [3.591, 3.425, 22.85], [5.318, 4.794, 21.11], [7.093, 7.21, 24.253], [0.097, 8.681, 22.856], [0.098, 5.958, 22.664], [7.086, 3.431, 22.857], [2.062, 3.42, 19.245], [0.097, 7.214, 24.247], [1.845, 9.799, 23.15], [3.598, 5.954, 22.667], [3.756, 0.823, 20.498], [0.523, 6.967, 18.694], [6.44, 8.827, 18.734], [7.089, 1.964, 24.247], [8.849, 8.361, 24.679], [1.835, 7.292, 20.753], [4.149, 9.634, 16.316], [9.53, 10.284, 14.706], [1.861, 5.668, 15.062], [0.369, 6.265, 15.901], [1.758, 2.186, 17.592], [7.038, 2.593, 18.455], [4.416, 5.933, 15.942], [0.256, 10.239, 13.796], [0.145, 9.972, 18.809], [1.866, 0.339, 15.977], [8.886, 7.916, 17.404], [1.242, 9.271, 15.619], [7.212, 4.505, 13.489], [5.63, 0.539, 17.604], [3.784, 7.89, 19.241], [1.312, 4.63, 12.245], [8.442, 3.88, 14.199], [8.954, 10.015, 20.861], [5.477, 4.476, 15.828], [1.722, 8.497, 16.992], [9.919, 6.57, 17.361], [5.203, 8.587, 19.906], [7.039, 1.743, 21.397], [1.857, 4.116, 15.02], [1.682, 8.167, 14.269], [6.869, 2.183, 15.951], [5.271, 7.212, 16.647], [5.632, 9.061, 16.943], [9.027, 5.251, 17.697], [3.66, 6.199, 14.458], [9.146, 2.535, 14.964], [10.083, 9.764, 16.066], [2.906, 3.941, 10.517], [9.418, 2.62, 16.652]]}, "run_times": ["melt and quench of 2 cells with the learned potential PET-MAD, 64 runs (177 atoms): 2,160 to 5,797 s each on 4 vCPUs (AMD EPYC, Intel Xeon).", "r²SCAN relaxation, 128 runs (177 atoms): 133 to 955 s each on 16 vCPUs (AMD EPYC, Intel Xeon).", "HSE06 single point, 4 runs (177 atoms): 702 to 1,275 s each on 16 vCPUs (AMD EPYC, Intel Xeon)."]}